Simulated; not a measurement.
{"formula": "Cs2TlLaO4", "space_group": "I-4", "property": "spin–orbit splittings at the band edges", "method": {"name": "r²SCAN with spin–orbit coupling", "program": "dft", "known_error": "In our tests on 11 semiconductors with no atom heavier than tellurium, r²SCAN's split-off energies were typically 5% under the measured ones (in Carrier and Wei, arXiv:cond-mat/0403409), while its gaps are usually too narrow, and its spin splittings have had only one test against measurement (Sakano et al., arXiv:1205.3005)."}, "notes": ["The bands, and so the gap, were made self-consistent with spin–orbit coupling, with no atom moved.", "Coordinates of k are in the reciprocal axes of the conventional cell.", "The remaining notes are on the crystal's structure and ground state.", "The gap in r²SCAN+rVV10 is typically 20 to 30% too narrow, by our tests."], "values": {"r²SCAN_gap_without_the_coupling_eV": 2.4, "r²SCAN_gap_with_the_coupling_eV": 2.37, "valence_top_at": "near k = (0.5, 0.5, 0.42)", "conduction_bottom_at": "Γ", "valence_spin_splitting_meV": 97, "conduction_spin_splitting_meV": 0, "conduction_spin_splitting_coefficient_α_eV_Å": "under 0.05"}, "structure": {"cell": {"a": 6.622, "c": 8.391}, "sites": [["Cs", "2a", 0, 0, 0], ["Cs", "2c", 0, 0.5, 0.25], ["Tl", "2b", 0, 0, 0.5], ["La", "2d", 0, 0.5, 0.75], ["O", "8g", 0.155, 0.2455, 0.6161]], "relaxed_in": "r²SCAN+rVV10", "starting_structure": "a calculated one from the Alexandria database"}, "ground_state": {"method": "r²SCAN+rVV10", "program": "dft", "energy_above_hull_meV_per_atom": 82, "magnetic_order": "none"}, "notes_on_the_results": {"notes": ["Without the coupling, neither edge is a threefold level that lies clear of the other bands, so no split-off energy is given.", "Spins at the valence edge: the band's two branches lie 97 meV apart, with their spins along [0 0 1]. The edge is a valley away from the k-points at which time reversal makes them meet, so it has no linear coefficient. Of such points the band comes nearest to the edge at the zone-boundary point k = (0.5, 0.5, 0), 23 meV lower, near which its branches part by 2αk, with α of 0.19 eV Å along [0 0 1], 0.13 along [1 2 0], and 0.07 at right angles to both.", "Spins at the conduction edge: the band's two branches lie within 1 meV of each other. Near Γ they have no splitting that is linear in k, or one with a coefficient under 0.05 eV Å. The fit gives about 0.010, which is too small to be resolved here."]}, "run_times": {"this_property": ["r²SCAN single point, 2 runs (8 atoms): 10 s (4×4×4 k-mesh) and 16 s (192 k-points) on 4 vCPUs (Intel Xeon).", "r²SCAN single point with band energies, 2 runs (8 atoms, 4×4×4 k-mesh): 11 s (bands at 75 k-points) and 14 s (bands at 23 k-points) on 4 vCPUs.", "r²SCAN+SOC single point with band energies (8 atoms, 4×4×4 k-mesh, with a search for the band edges over many further k-points): 15 s on 16 vCPUs (Intel Xeon).", "Together these used 7.4 vCPU-minutes."]}}